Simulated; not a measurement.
{"formula": "Ba2Co9O14", "space_group": "R-3", "property": "magnetic ordering temperature, exchange couplings and magnons", "method": {"name": "r²SCAN+U (U = 2.3 eV on Co) fit to collinear orders' energies, with a classical Monte Carlo", "program": "The DFT code and UppASD 6.0.2", "known_error": "On oxides and fluorides with a U it was mostly too low, and came within a quarter of the measured ordering temperature for 7 of 9 in our first test but only 1 of 11 in a second, where it gave 0.1 to 2 times the measured one, and it was far too high for a ferromagnetic iodide."}, "notes": ["These values belong to the calculated collinear order, which may well not be the real one, and another order would have others.", "The couplings are from the energies of collinear orders, with the relaxed crystal held. 18 runs were made, in cells of up to 50 atoms. The k-meshes have 16 to 32 points.", "The Curie–Weiss temperature is much rougher than an ordering temperature, and can have the wrong sign where couplings compete.", "With the same couplings, quantum spins S would have mean-field and Curie–Weiss temperatures (S + 1)/S times as large as these classical ones.", "With a U the couplings and magnons may still be too strong. Classical spins order too low, which can hide that in the temperature.", "An element's sites are numbered as they come in the structure.", "The remaining notes are on the crystal's structure and ground state.", "In our tests on oxides, the gap in r²SCAN with a U missed measured ones by 0.5 eV on average, and was about as often too wide as too narrow.", "r²SCAN+U can choose the wrong magnetic order, or give one to a crystal that really has none.", "With a U, an order of the d orbitals can distort a crystal far more than it really does."], "caution": "Some of these results are doubtful; see the notes after them.", "values": {"curie_temperature_K": null}, "structure": {"cell": {"a": 5.701, "c": 28.985}, "sites": [["Ba", "6c", 0, 0, 0.3824], ["Co", "3a", 0, 0, 0], ["Co", "3b", 0, 0, 0.5], ["Co", "6c", 0, 0, 0.0871], ["Co", "6c", 0, 0, 0.2662], ["Co", "9d", 0.5, 0, 0.5], ["O", "6c", 0, 0, 0.1998], ["O", "18f", 0.0265, 0.5127, 0.796], ["O", "18f", 0.0362, 0.5143, 0.6226]], "relaxed_in": "r²SCAN+U (U = 2.3 eV on Co)", "starting_structure": "a measured one from the Crystallography Open Database"}, "measured": ["The measured magnetic order is antiferromagnetic, by neutron diffraction, on a powder, at low temperature (quoted by Cheng et al., Physical Review B, 2012).", "The measured Néel temperature is about 40 K (quoted by Cheng et al., Physical Review B, 2012).", "A real order can be non-collinear, or repeat over a longer distance than any of the few arrangements that are calculated."], "ground_state": {"method": "r²SCAN+U", "program": "dft", "energy_above_hull_meV_per_atom": 10, "magnetic_order": "ferromagnetic"}, "notes_on_the_results": {"notes": ["The fit is too poor for any of the figures below to be given as a value. Such a misfit comes from couplings of more than two spins, from orbitals that are filled differently in different orders, or from longer couplings than could be fitted.", "They are fitted to E = −Σ J e·e over pairs of unit vectors, so a positive J favours parallel spins. There are 7 couplings, out to 7.2 Å, which take in those of longer bonds. Of the couplings, 1 is too small to tell from none, and taken as none. The fit misses the energies by 0.78 meV per spin, where those energies span 6.5 meV per spin. The spins are Co2 3.0 and Co4 3.0 μB, by the orders' net moments.", "The chief couplings in meV, each with the first atom's number of such neighbours: Co2–Co4 −0.67 (6 at 4.38 Å), +0.78 (2 at 6.78 Å), +0.34 (6 at 7.19 Å); Co4–Co4 +0.82 (3 at 5.10 Å), +0.66 (6 at 5.70 Å), +1.20 (3 at 6.64 Å).", "All of one atom's couplings add up to: Co2 −0.43, Co4 +9.82 meV.", "Cooled in UppASD, the model ends in a spiral or canted state, 0.38 meV per spin below this order. That gain is 10.6% of the cooled state's energy. In that state the Co2–Co4 pairs at 4.38 Å that are parallel in this order have a mean cosine of −0.62, and the Co2–Co4 pairs at 7.19 Å that are parallel in this order have a mean cosine of −0.62. The gain is under twice what the fit misses its own energies by, so it doesn't show which state is really lower.", "In a classical Monte Carlo (UppASD) the cooled state orders at 30 K, against 39 K in mean field. That state isn't the collinear order that was calculated. The Curie–Weiss temperature is +25 K.", "The remaining notes are on the crystal's structure and ground state.", "The crystal's structure is within 0.1 Å of space group R-3m.", "The crystal's relaxation began in space group R-3m with 25 atoms in the primitive cell, and didn't keep that symmetry."]}, "run_times": {"this_property": ["r²SCAN+U single point, 3 runs (25 atoms, 32 k-points, spin-polarised): 20 to 43 s each on 4 vCPUs (AMD EPYC), summing to 94 s.", "r²SCAN+U single point, 15 runs (50 atoms, 16 k-points, spin-polarised): 14 s to 3.0 min each on 16 vCPUs (AMD EPYC), summing to 16 min.", "UppASD, classical Heisenberg Monte Carlo temperature scan with the model's ground state (3 spins and 26 couplings per cell, supercells of some thousands of spins): 26 s on 16 vCPUs (Intel Xeon).", "Together these used 4.5 vCPU-hours."]}}